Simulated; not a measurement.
{"formula": "Ba3V2O8", "space_group": "R-3m", "property": "doping limits", "method": {"name": "r²SCAN supercells of the charged native defects, at one k-point, corrected for their size, and set against HSE06's band edges", "program": "VASP 6.6.1, with our DFT code for the band edges and the permittivity, and pydefect 0.10.1 for the correction", "known_error": "Where two crystals' limits differed by 0.75 eV or more, the one with the lower value had reached the higher measured carrier density in 26 of 26 p-type pairs, mostly against three oxides, and 36 of 47 n-type ones, and in wide gaps the limits can be too hopeful by 0.7 eV or more."}, "notes": ["The limits are from vacancies of Ba, V and O; the vacancy of a whole VO₄ ion; interstitial Ba, V and O; the antisites O on Ba, O on V, Ba on O, V on O and V on Ba. Net charges are in brackets, with any spin. With its electrons paired, each is taken at its usual charges, or, if it has none, at growing charges of both signs, up to one that is too great for it, and beyond 4 only as far as its ions' full charges lead. Unpaired electrons are tried where one of those states has a level for them. A listed state needn't be the defect's stable one anywhere in the gap, and at a high charge may include carriers that the host traps beside it. No molecular ion was calculated as an interstitial. The supercell has 52 atoms, and its images lie 9.8 Å apart. There, at one mean-value k-point, away from Γ, VASP relaxed 120 defect structures with PBEsol, and then, with r²SCAN, each defect's best at each charge that it held. A relaxation stops, often at its first step in the second functional, once it is predicted to gain under 4 meV more in the first or 8 meV in the second, and that gain is counted. One that runs out of steps may have up to 50 meV left. The size correction (after Kumagai and Oba) uses a static permittivity of 10 to 24 by axis.", "A limit is the Fermi level at which the first of these native defects costs nothing, and says nothing of whether a dopant dissolves or is shallow.", "Aligned by the mean electrostatic potential, HSE06's valence-band top lies 0.71 eV below r²SCAN's, and its conduction-band bottom 0.54 eV above r²SCAN's, whose gap is 4.14 eV with the supercell's settings. HSE06 can make a gap this wide too narrow, and both limits too hopeful. In our tests the limits were up to 0.7 eV too hopeful in main-group oxides and nitrides, and the gaps fell shortest in salts, while those of titanates and a tantalate were about right. The chemical potentials are bounded by the crystal's competing phases, calculated in our DFT code with r²SCAN at 0 K, and by O₂ at 1000 K and 1 bar, with free energies from CODATA and the NIST-JANAF tables. Any lower form of its own formula is ignored.", "The remaining notes are on the crystal's structure and ground state.", "In our tests on thirteen oxides of pentavalent V, the gap in r²SCAN was from 13% narrower than the measured one to 30% wider, and more often wider."], "caution": "Some of these results are doubtful; see the notes after them.", "structure": {"cell": {"a": 5.79, "c": 21.344}, "sites": [["Ba", "3a", 0, 0, 0], ["Ba", "6c", 0, 0, 0.2051], ["V", "6c", 0, 0, 0.4072], ["O", "6c", 0, 0, 0.3276], ["O", "18h", 0.161, 0.839, 0.5657]], "relaxed_in": "r²SCAN", "starting_structure": "a measured one from the Crystallography Open Database"}, "values": {"host_band_gap_eV": 5.38, "p_type_limit_above_valence_band_eV": null, "n_type_limit_below_conduction_band_eV": -0.1, "growth_for_these_limits": "the best for each doping", "are_only_lower_bounds": true}, "ground_state": {"method": "r²SCAN", "program": "our DFT code", "energy_above_hull_meV_per_atom": 0, "magnetic_order": "none"}, "notes_on_the_results": {"notes": ["p-type limit: not settled, since the whole cell rearranged around one form of interstitial V (5+) and V on O (7+), which might pin first. The structures that did settle put it at 1.31 eV or more, counted from the valence-band top into the gap. With the Fermi level at that value, the O vacancy (2+) and the VO₄ vacancy (3+) cost nothing. This is with chemical potentials, counted from the elements at 0 K, of −6.17 eV for Ba, −6.79 eV for V and −1.10 eV for O, in equilibrium with O₂ gas at 1000 K and 1 bar.", "In that growth, with the Fermi level at the valence-band top, the formation energies, in the order in which the donors would pin it, are −2.62 eV for the O vacancy (2+), −3.93 eV for the VO₄ vacancy (3+), −3.58 eV for Ba on O (4+), −0.91 eV for V on Ba (3+), −0.85 eV for Ba on O (3+, spin 1/2), 0.11 eV for interstitial V (4+, spin 1/2), 0.36 eV for V on Ba (2+, spin 1/2), 0.75 eV for interstitial V (3+, spin 1), 1.73 eV for interstitial V (5+), 2.22 eV for V on O (3+, spin 1), 1.60 eV for interstitial V (2+, spin 3/2), 1.82 eV for interstitial Ba (2+), 1.07 eV for the O vacancy (+, spin 1/2), 3.42 eV for O on V (3+), 3.53 eV for O on Ba (3+, spin 3/2), 3.09 eV for O on V (2+, spin 1/2), 3.28 eV for Ba on O (2+), 4.59 eV for O on Ba (2+, spin 1), 5.17 eV for V on O (2+, spin 3/2), 4.88 eV for O on V (+), 5.27 eV for O on Ba (+, spin 1/2), 5.74 eV for interstitial Ba (+, spin 1/2), 7.06 eV for Ba on O (+, spin 1/2) and 9.03 eV for V on O (+, spin 2). Where a defect costs more at a greater charge, by these energies it never takes that charge with the Fermi level in the gap. For a lower form of interstitial Ba (2+), O on Ba (4+), a lower form of Ba on O (+, spin 1/2), a lower form of V on O (3+, spin 1), V on O (5+), V on O (4+) and a lower form of V on Ba (3+) there is only a rough estimate from PBEsol, by which each would pin the Fermi level later. Around the O vacancy (2+), one O atom nearby moves 1.7 Å, to lie between two empty sites, and then has 2 V at 1.85 Å, while 2 other O atoms move 1.1 to 1.2 Å towards the site.", "n-type limit: −0.10 eV, counted from the conduction-band bottom into the gap, and so inside the band. Only with the Fermi level there would the Ba vacancy (2−) cost nothing. In a gap this wide, the error in that edge leaves it open whether n-type doping is hindered. This is in the growth that favours n-type doping most, with chemical potentials, counted from the elements at 0 K, of −0.99 eV for Ba, −0.04 eV for V and −4.73 eV for O, in equilibrium with solid Ba₂VO₄ from the Materials Project and solid Ba₈V₇O₂₂ from the Materials Project.", "In that growth, with the Fermi level at the conduction-band bottom, the formation energies, in the order in which the acceptors would pin it, are 0.20 eV for the Ba vacancy (2−), 0.49 eV for the Ba vacancy (3−, spin 1/2), 1.01 eV for interstitial O (3−, spin 1/2), 1.29 eV for interstitial O (2−), 3.33 eV for O on Ba (4−), 4.78 eV for the V vacancy (5−), 4.47 eV for O on Ba (3−, spin 1/2), 6.28 eV for the V vacancy (4−, spin 1/2), 8.47 eV for O on V (5−), 9.64 eV for O on V (4−, spin 1/2), 2.99 eV for V on O (−, spin 1), 6.13 eV for O on Ba (2−), 3.37 eV for interstitial O (−, spin 1/2), 12.10 eV for O on V (3−), 13.62 eV for O on V (2−, spin 1/2), 10.09 eV for O on Ba (−, spin 1/2) and 16.31 eV for O on V (−). Where a defect costs more at a greater charge, by these energies it never takes that charge with the Fermi level in the gap. Around the Ba vacancy (2−), its 10 nearest O (at first 2.62 to 2.95 Å away) move about 0.1 Å outwards.", "Ba on O (5+) is left out, since it doesn't hold that charge here, and takes electrons from the valence band or from distant atoms. The VO₄ vacancy (2+), O on V (7−), O on V (6−), Ba on O (2−), V on O (3−) and V on O (2−) are left out, since each doesn't hold that charge here, and gives electrons to the conduction band or to distant atoms. Whether a defect holds a charge was tested only in PBEsol or r²SCAN, so a state that is left out might be held with the Fermi level between r²SCAN's band edge and HSE06's. The n-type limit lies beyond r²SCAN's own band edge, so such a state could pin the Fermi level sooner. One of the runs for each of interstitial V (3+, spin 1) and V on O (2+, spin 3/2) gave no usable energy, so a cheaper form may have been missed. A hole or an electron in a wide orbital that is made of a band's own states is taken to move with that band's edge from r²SCAN to HSE06. The formation energies above include that change, which is 0.54 eV for the Ba vacancy (3−, spin 1/2).", "A self-trapped electron in the perfect crystal, which isn't counted here, costs nothing with the Fermi level 0.72 eV below the conduction-band bottom, so by this method it pins the Fermi level there first."]}, "run_times": {"this_property": ["Our DFT code, r²SCAN single point (13 atoms, 4×4×4 k-mesh): 16 s on 4 vCPUs (Intel Xeon Platinum 8488C).", "Our DFT code, HSE06 single point with band energies (13 atoms, 25 k-points, bands at 3 k-points): 24 s on 16 vCPUs (AMD EPYC).", "Our DFT code, r²SCAN single point with band energies (13 atoms, 108 k-points, bands at 4 k-points): 6 s on 4 vCPUs (AMD EPYC).", "Our DFT code, r²SCAN DFPT Γ-point phonons, permittivity and Born charges with their ground state (13 atoms, 4×4×4 k-mesh, 4×4×4 k-mesh for the density and further k-points of its own for the field's response): 41 s on 4 vCPUs (AMD EPYC 9R45).", "pydefect, finite-size charge corrections, 171 runs: 1 to 3 s each on 4 vCPUs, summing to 6.0 min.", "Its runs, timed or not, include those on the perfect crystal, and any on an element, but not those behind its hull of competing phases."]}}